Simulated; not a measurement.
{"formula": "AlN", "space_group": "P6_3mc", "property": "infrared spectrum", "method": {"name": "r²SCAN, from the harmonic vibrations at Γ and the Born charges", "program": "dft", "known_error": "In our tests of r²SCAN on 200 measured infrared and Raman lines of 41 crystals, half of the frequencies were within 1.6% and nine in ten within 7%, soft ones worst, but no intensity was compared with a measurement."}, "notes": ["By symmetry, the optical modes are 4E2, seen in Raman spectra alone; 3A1 + 3E1, seen in both Raman and infrared spectra; and 4B1, seen in neither.", "Only a few kinds of bond are examined in naming a mode's motion, so it may also stretch others.", "The lines are at their harmonic, transverse frequencies. Stability away from Γ wasn't calculated. Intensities are areas, averaged over directions and for a mole of the formula as it's written. A relative one has the largest as 100, and is null where symmetry forbids the line. Brackets give the direction of the field that is absorbed. Only the main shares of the kinetic energy are given.", "The remaining notes are on the crystal's structure and ground state.", "A crystal with this formula and space group has been made, but this one began from another, predicted structure, and needn't have the same arrangement of atoms.", "The gap in r²SCAN is typically 20 to 30% too narrow, by our tests."], "structure": {"cell": {"a": 3.097, "c": 10.034}, "sites": [["Al", "2a", 0, 0, 0], ["Al", "2b", "1/3", "2/3", 0.2489], ["N", "2a", 0, 0, 0.3105], ["N", "2b", "1/3", "2/3", 0.0605]], "relaxed_in": "r²SCAN", "starting_structure": "a calculated one from the Open Quantum Materials Database"}, "values": {"infrared_active_lines": 6, "strongest_line_cm-1": 670, "its_intensity_km_per_mol": 1332, "total_intensity_km_per_mol": 2080, "highest_polar_longitudinal_frequency_cm-1": 917, "lines": [{"frequency_cm-1": 172, "symmetry": "E2", "relative_intensity": null, "raman_active": true, "kinetic_energy": "Al 69%, N 31%"}, {"frequency_cm-1": 180, "symmetry": "E2", "relative_intensity": null, "raman_active": true, "kinetic_energy": "Al 68%, N 32%"}, {"frequency_cm-1": 243, "symmetry": "E1 (⊥ c)", "relative_intensity": 0, "raman_active": true, "kinetic_energy": "Al 71%, N 29%"}, {"frequency_cm-1": 360, "symmetry": "B1", "relative_intensity": null, "raman_active": false, "kinetic_energy": "Al 70%, N 30%"}, {"frequency_cm-1": 371, "symmetry": "B1", "relative_intensity": null, "raman_active": false, "kinetic_energy": "Al 70%, N 30%"}, {"frequency_cm-1": 573, "symmetry": "A1 (∥ c)", "relative_intensity": 3, "raman_active": true, "kinetic_energy": "Al 97%"}, {"frequency_cm-1": 647, "symmetry": "A1 (∥ c)", "relative_intensity": 51, "raman_active": true, "kinetic_energy": "N 63%, Al 37%", "motion": "stretches Al–N"}, {"frequency_cm-1": 657, "symmetry": "E1 (⊥ c)", "relative_intensity": 2, "raman_active": true, "kinetic_energy": "N 71%, Al 29%", "motion": "stretches Al–N"}, {"frequency_cm-1": 660, "symmetry": "E2", "relative_intensity": null, "raman_active": true, "kinetic_energy": "N 68%, Al 32%", "motion": "stretches Al–N"}, {"frequency_cm-1": 667, "symmetry": "E2", "relative_intensity": null, "raman_active": true, "kinetic_energy": "N 68%, Al 32%", "motion": "stretches Al–N"}, {"frequency_cm-1": 670, "symmetry": "E1 (⊥ c)", "relative_intensity": 100, "raman_active": true, "kinetic_energy": "N 66%, Al 34%", "motion": "stretches Al–N"}, {"frequency_cm-1": 742, "symmetry": "A1 (∥ c)", "relative_intensity": 0, "raman_active": true, "kinetic_energy": "N 100%"}, {"frequency_cm-1": 843, "symmetry": "B1", "relative_intensity": null, "raman_active": false, "kinetic_energy": "N 71%, Al 29%", "motion": "stretches Al–N"}, {"frequency_cm-1": 853, "symmetry": "B1", "relative_intensity": null, "raman_active": false, "kinetic_energy": "N 70%, Al 30%", "motion": "stretches Al–N"}]}, "measured": ["Measured on AlN (hexagonal, P63mc): zone-centre LO phonon 890 cm⁻¹ (single crystal, A1, infrared spectroscopy)."], "ground_state": {"method": "r²SCAN", "program": "dft", "energy_above_hull_meV_per_atom": 13, "magnetic_order": "none"}, "notes_on_the_results": {"notes": ["The Born charges, as means over directions and each element's atoms, are 2.56 for Al and −2.56 for N.", "The remaining notes are on the crystal's structure and ground state.", "The crystal lies 13 meV per atom above another structure of this formula, a measured one (COD 9008860) in space group P6_3mc too but with its atoms arranged differently."]}, "run_times": {"this_property": ["r²SCAN DFPT Γ-point phonons, permittivity and Born charges with their ground state (8 atoms, 192 k-points, further k-points of its own for the field's response): 11 s on 16 vCPUs (AMD EPYC)."]}}